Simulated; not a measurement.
{"formula": "K2RuBr6", "space_group": "C2/m", "property": "lattice thermal conductivity", "of": {"temperature_K": 300}, "method": {"name": "harmonic phonons by finite displacements in r²SCAN+rVV10", "program": "Our DFT code for the forces and phonopy 4.13 for the interpolation, with our own scripts for the force constants and sums", "known_error": "In our tests of r²SCAN, 11 of 136 crystals with a measured structure had an imaginary mode, and in 7 crystals whose lowest mode was at 20i to 73i cm⁻¹, VASP's lay within 9 cm⁻¹ of it."}, "notes": ["Wavevectors q are in the reciprocal axes of the conventional cell.", "The remaining notes are on the crystal's structure and ground state.", "Without a U, the gap in r²SCAN+rVV10 of a compound with moments on an open d shell can be several times too narrow.", "r²SCAN+rVV10 can choose the wrong magnetic order, or give one to a crystal that really has none."], "caution": "Some of these results are doubtful; see the notes after them.", "structure": {"cell": {"a": 12.244, "b": 7.354, "c": 12.055, "beta": 102.76}, "sites": [["K", "4i", 0.1166, 0, 0.3687], ["K", "4i", 0.3812, 0, 0.1291], ["Ru", "4i", 0.2511, 0, 0.7488], ["Br", "4i", 0.0997, 0, 0.8539], ["Br", "4i", 0.4031, 0, 0.6455], ["Br", "8j", 0.1479, 0.2605, 0.1195], ["Br", "8j", 0.1495, 0.2393, 0.6181]], "relaxed_in": "r²SCAN+rVV10", "starting_structure": "a calculated one from the Materials Cloud three-dimensional crystals database, as copied in the data set Massive Atomic Diversity"}, "values": {"conductivity_W_per_m_K": null}, "ground_state": {"method": "r²SCAN+rVV10", "program": "our DFT code", "energy_above_hull_meV_per_atom": 0, "magnetic_order": "antiferromagnetic"}, "notes_on_the_results": {"notes": ["Those differ slightly, which adds to the error of any difference between the runs, and can by itself fail a check.", "No conductivity was calculated, since the Boltzmann equation needs every phonon to be real.", "There are imaginary modes at 2 of the 7 wavevectors that were calculated. The lowest calculated mode is 38i cm⁻¹ at q = (2/3, 0, 0). It has 59% of its kinetic energy on Br and 33% on K, and moves the atoms mostly along b. K moves furthest. So the crystal would distort at 0 K, unless zero-point motion prevents it. Heat can make such a structure stable, which harmonic phonons can't show.", "The remaining notes are on the crystal's structure and ground state.", "The crystal's relaxation began in space group Fm-3m with 9 atoms in the primitive cell, and didn't keep that symmetry.", "The ground state leaves out spin–orbit coupling, which is strong on Ru, and can change or remove the moments, and with them the order and any gap."]}, "run_times": {"this_property": ["Our DFT code, r²SCAN+rVV10 single point, 129 runs (spin-polarised): from 2.3 min (36 atoms, 64 k-points) to 83 min (72 atoms, 32 k-points) on 16 vCPUs, summing to 65 h.", "Our DFT code, r²SCAN+rVV10 single point, 31 runs (108 atoms, 24 k-points, spin-polarised): 19 to 66 min each on 32 vCPUs (AMD EPYC), summing to 18 h.", "Our DFT code, r²SCAN+rVV10 single point, 8 runs (72 atoms, 32 k-points, spin-polarised): 1.7 to 2.7 h each on 16 vCPUs, summing to 17 h.", "Our DFT code, r²SCAN+rVV10 single point (108 atoms, 24 k-points, spin-polarised): 5.9 h on 32 vCPUs (AMD EPYC).", "Our DFT code, PBEsol+U single point, 2 runs (36 atoms, 9 k-points, spin-polarised): 56 to 68 s each on 4 vCPUs (AMD EPYC).", "Our DFT code, PBEsol+U single point (36 atoms, 36 k-points, spin-polarised): 39 s on 16 vCPUs (AMD EPYC).", "Our DFT code, PBEsol+U search for the lowest filling of the orbitals (36 atoms, 4 k-points, spin-polarised, light settings): 5.4 min on 4 vCPUs (AMD EPYC).", "Our DFT code, PBEsol+U relaxation (36 atoms, 9 k-points, spin-polarised, 5 steps): 31 s on 16 vCPUs (AMD EPYC).", "Our DFT code, PBEsol+U single point with band energies, 2 runs (36 atoms, 36 k-points, spin-polarised): 68 s (bands at 50 k-points) and 71 s (bands at 48 k-points) on 16 vCPUs (AMD EPYC).", "Our DFT code, PBEsol+U DFPT permittivity and Born charges with their ground state (36 atoms, 24 k-points, 96-point k-mesh for the field's response in a reduced basis, spin-polarised): 10 min on 32 vCPUs (AMD EPYC).", "phonopy, phonon spectrum and thermal properties from given force constants (18 atoms): 4 s on 4 vCPUs (AMD EPYC).", "Our DFT code, r²SCAN+rVV10 single point, with its SCF unconverged (108 atoms, 24 k-points, spin-polarised): 2.9 h on 32 vCPUs (AMD EPYC).", "phonopy, phonon density of states from given force constants (18 atoms): 3 s on 4 vCPUs (AMD EPYC).", "Together these used 2161 vCPU-hours."]}}